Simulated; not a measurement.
{"formula": "Ag2AuZn2", "space_group": "C2/m", "property": "electric field gradients and quadrupole couplings", "method": {"name": "r²SCAN", "program": "dft", "known_error": "These runs use's own PAW data, which differ from the ground state's."}, "notes": ["The gradients are for atoms at rest. Vzz is the tensor's principal value of largest size. A coupling is the size of eQVzz/h, for the isotope's tabulated quadrupole moment Q (Stone, IAEA, INDC(NDS)-0833, 2021). A site's number counts its element's sites in the structure's order.", "Spin–orbit coupling is left out, which can move the gradients at and beside Au. In our tests it moved some heavy elements' by next to nothing, and Bi's in Bi₂Se₃ by over half."], "caution": "Some of these results are doubtful; see the notes after them.", "values": {"sites": {"Ag1": {"Vzz_1e21_V_per_m2": 2.25, "asymmetry": 0.59}, "Ag2": {"Vzz_1e21_V_per_m2": 1.38, "asymmetry": 0.75}, "Au": {"Vzz_1e21_V_per_m2": 3.28, "asymmetry": 0.53, "Vzz_axis": "along its bonds to Ag and Zn", "isotope": "197Au", "quadrupole_coupling_size_MHz": 43.4, "highest_NQR_line_MHz": 22.7}, "Zn1": {"Vzz_1e21_V_per_m2": -1.75, "asymmetry": 0.74, "isotope": "67Zn", "quadrupole_coupling_size_MHz": 5.17, "highest_NQR_line_MHz": 1.43}, "Zn2": {"Vzz_1e21_V_per_m2": 2.65, "asymmetry": 0.9, "isotope": "67Zn", "quadrupole_coupling_size_MHz": 7.83, "highest_NQR_line_MHz": 2.1}}}, "structure": {"cell": {"a": 9.64, "b": 4.499, "c": 7.762, "beta": 108.14}, "sites": [["Ag", "4i", 0.049, 0, 0.3456], ["Ag", "4i", 0.1569, 0, 0.0358], ["Au", "4i", 0.2633, 0, 0.7231], ["Zn", "4i", 0.3557, 0, 0.4319], ["Zn", "4i", 0.4527, 0, 0.143]], "relaxed_in": "r²SCAN", "starting_structure": "a calculated one from the Alexandria database"}, "ground_state": {"method": "r²SCAN", "program": "dft", "energy_above_hull_meV_per_atom": 30, "magnetic_order": "none"}, "notes_on_the_results": {"notes": ["At Au, a coarser mesh of k-points changes the gradient by 7%.", "By Löwdin's projections in the DFT code, Au's d orbitals hold 9.79 electrons, and dxy + dx²−y² − (dxz + dyz)/2 − dz² is −0.01, with z along the axis of Vzz. These counts move charge from anions to cations, so they compare only between sites with like neighbours, and to about 0.03 electron. A positive imbalance makes Vzz more positive, but uneven p orbitals, which aren't counted, often outweigh it.", "The gradient at Au is less sure than the known error says. Those of linear gold(I) were 11 to 38% too small, and those of square-planar gold(III) up to 1.9 mm/s off, most of all where the measured one is near zero.", "At Ag1, Ag2, Zn1 and Zn2, a coarser mesh of k-points may change the gradient by up to a quarter, or by 0.04 × 10²¹ V/m² where it is small.", "Where the asymmetry is near 1, Vzz's sign and axis say little."]}, "run_times": {"this_property": ["r²SCAN single point with electric field gradients (10 atoms, 2,700 k-points): 52 s on 16 vCPUs (Intel Xeon).", "r²SCAN single point with electric field gradients on a coarser k-mesh as a check (10 atoms, 1,176 k-points): 92 s on 4 vCPUs (Intel Xeon).", "r²SCAN single point (10 atoms, 576 k-points): 20 s on 16 vCPUs (AMD EPYC).", "Together these used 25 vCPU-minutes."]}}